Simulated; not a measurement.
{"formula": "Au3Zn8", "space_group": "C2/m", "property": "optical response and colour of a metal", "method": {"name": "r²SCAN", "program": "dft", "known_error": "In our tests on 21 metals, its reflectance near 633 nm missed the measured one by 4 percentage points in the median, but by 19 to 28 in copper, TiN and AuAl₂, and in an earlier test by 38 in VN."}, "notes": ["The spectrum is that of independent particles, without local fields or spin–orbit coupling. The free electrons' damping isn't calculated, but taken as 0.1 eV. The transitions between bands are smeared by 0.1 eV, and their lifetimes, which would smooth peaks and dips, are left out.", "A reflectance is a flat surface's at normal incidence, and the colour is that of its mirror reflection in daylight. They and ε are means over polarisations. The film is free-standing and has that mean ε, and the sunlight is AM1.5G. The sphere is far smaller than the wavelength, and a value for a range is a mean over photon energy.", "r²SCAN puts the filled d bands of Au too high, so any transitions from them begin too low, in a true metal by some tenths of an eV.", "The lowest plasmon is taken as the first energy at which ε₁ rises through zero with an ε₂ under 2, or under 5 if that zero is sharp. The strongest peak of energy loss can lie far higher. Over 8 eV ε₁ often grazes zero, so the plasmon can be many eV wide, and another zero could have counted. Its energy hasn't been tested against measurement."], "values": {"unscreened_plasma_energy_of_free_electrons_eV": 7.08, "least_unscreened_plasma_energy_over_polarisations_eV": 6.08, "polarisation_of_plasmon_and_onset": "in the direction in which the crystal conducts best", "lowest_plasmon_eV": 11.66, "interband_onset_eV": null, "reflectance_percent": {"450 nm": 73, "550 nm": 78, "633 nm": 79, "650 nm": 79}, "permittivity_at_633_nm": {"ε1": -26, "ε2": 25}, "interband_ε2": {"0.5 eV": 73, "0.75 eV": 65, "1 eV": 55, "1.25 eV": 52, "1.5 eV": 39, "2 eV": 23, "3 eV": 10, "5 eV": 3.2}, "plasmonic_quality_−ε1/ε2_at_633_nm": 1.0, "colour_CIELAB": {"L*": 91, "a*": -1, "b*": 3, "C*": 3}, "sunlight_absorbed_by_an_opaque_piece_percent": 22, "daylight_through_a_10_nm_film_percent": 17, "width_of_hyperbolic_range_eV": 0.0, "absorption_of_a_small_sphere_in_water_um2_per_um3": {"400 to 700 nm": 10, "700 to 1350 nm": 2.2}, "mean_interband_ε2_from_800_to_2500_nm": 56}, "structure": {"cell": {"a": 8.712, "b": 3.863, "c": 10.007, "beta": 104.25}, "sites": [["Au", "2a", 0, 0, 0], ["Au", "4i", 0.1016, 0, 0.6446], ["Zn", "4i", 0.1776, 0, 0.2732], ["Zn", "4i", 0.2755, 0, 0.9128], ["Zn", "4i", 0.3675, 0, 0.5468], ["Zn", "4i", 0.4542, 0, 0.1835]], "relaxed_in": "r²SCAN", "starting_structure": "a calculated one from the Alexandria database"}, "ground_state": {"method": "r²SCAN", "program": "dft", "energy_above_hull_meV_per_atom": 31, "magnetic_order": "none"}, "notes_on_the_results": {"notes": ["The free electrons' plasma energy is 7.08 eV (7.7 along b, 7.4 at 7° from c and 6.1 nearly perpendicular to the bc plane). The plasmon is given for light polarised in the direction in which the crystal conducts best. With the transitions between bands, the lowest plasmon lies at 11.66 eV, where that polarisation's ε₁ rises through zero and ε₂, with the free electrons' part, is 1.6.", "For light polarised in the direction in which the crystal conducts best, the ε₂ of the transitions between bands is already over 1 at 0.3 eV, the lowest energy that is looked at, so no onset is given. A clear window, in which it stays under 1 just above the plasmon, is looked for only where the plasmon lies under 5 eV.", "The absorption of a small sphere of it in water has no strong, clear peak between 0.5 and 5 eV, but rises to 164 μm² per μm³ by 5 eV. The sphere's plasmon needs ε₁ near −3.5 and a small ε₂."]}, "run_times": {"this_property": ["r²SCAN single point with independent-particle optics (11 atoms, 432 k-points, 216-point k-mesh for the optics, 129 bands, k·p interpolation between the k-points): 33 s on 16 vCPUs (AMD EPYC)."]}}